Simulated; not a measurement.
{"title": "Infrared bands before and after a step. H* + H* → H₂(g), at the two atoms of one dimer (Si–H and Si–H) on Si(001)-2×1", "sort": "recombinative desorption", "process": "epitaxy on Si from the vapour, or its doping, pretreatment or contamination", "equation": "H* + H* → H₂(g)", "surface": "Si(001)-2×1: rows of dimers, eight to a cell. It is clean but for the reacting site. The site is the two atoms of one dimer (Si and Si), which each bear H. In the equation, * marks a group on the surface.", "series": [{"series": "recombinative desorption, as the reaction changes (crystal: Si; face: (001)-2×1; cover of the other sites: none; site: the two atoms of one dimer)", "what_changes": "the reaction", "here": "H* + H* → H₂(g), at the two atoms of one dimer (Si–H and Si–H)"}, {"series": "recombinative desorption, as the crystal changes (reaction: H* + H* → H₂(g); face: (001)-2×1; cover of the other sites: none; site: the two atoms of one dimer)", "what_changes": "the crystal", "here": "Si, at the two atoms of one dimer (Si–H and Si–H)"}, {"series": "recombinative desorption, as the crystal changes (reaction: H* + H* → H₂(g); face: (001)-2×1; cover of the other sites: none; strain: that of growth on Si; at the two atoms of one dimer (Si–H and Si–H))", "what_changes": "the crystal", "here": "Si"}, {"series": "recombinative desorption, as the face changes (reaction: H* + H* → H₂(g); crystal: Si; cover of the other sites: none)", "what_changes": "the face", "here": "(001)-2×1, at the two atoms of one dimer (Si–H and Si–H)"}, {"series": "recombinative desorption, as the cover of the other sites changes (reaction: H* + H* → H₂(g); crystal: Si; face: (001)-2×1; at the two atoms of one dimer (Si–H and Si–H))", "what_changes": "the cover of the other sites", "here": "none"}, {"series": "recombinative desorption, as the site changes (reaction: H* + H* → H₂(g); crystal: Si; face: (001)-2×1; cover of the other sites: none)", "what_changes": "the site", "here": "at the two atoms of one dimer (Si–H and Si–H)"}, {"series": "recombinative desorption, as the site's atoms change (reaction: H* + H* → H₂(g); crystal: Si; face: (001)-2×1; cover of the other sites: none; site: the two atoms of one dimer)", "what_changes": "the site's atoms", "here": "at the two atoms of one dimer (Si–H and Si–H)"}, {"series": "recombinative desorption, as the strain changes (reaction: H* + H* → H₂(g); crystal: Si; face: (001)-2×1; cover of the other sites: none; at the two atoms of one dimer (Si–H and Si–H))", "what_changes": "the strain", "here": "none"}, {"series": "recombinative desorption, as the top layers change (reaction: H* + H* → H₂(g); crystal: Si; face: (001)-2×1; cover of the other sites: none; site: the two atoms of one dimer)", "what_changes": "the top layers", "here": "the crystal's own, at the two atoms of one dimer (Si–H and Si–H)"}, {"series": "recombinative desorption, as a guest atom changes (reaction: H* + H* → H₂(g); crystal: Si; face: (001)-2×1; cover of the other sites: none; at the two atoms of one dimer (Si–H and Si–H))", "what_changes": "a guest atom", "here": "none"}], "method": {"structures": "The slab has 7 atomic layers, and was built at the bulk's r²SCAN+rVV10 lattice constants. Its lowest two layers are held, as is the underside's ending of H. The top's reconstruction and cover were chosen, and weren't tested against others. A learned potential (or in a few steps a rule) proposed the step's product, and r²SCAN+rVV10 in our DFT code relaxed it and the surface before the step. Lower forms may exist. The periodic cell is 15.37 by 15.37 Å at 90°, with about 10 Å of vacuum along z. For this record each method relaxed all but the 64 held atoms again, in that same cell, by our quasi-Newton optimiser on VASP's forces, to 0.015 eV/Å unless a doubt says otherwise.", "dft": "Plane-wave PAW DFT in VASP 6.6.1, with a cutoff of 520 eV, the single k-point (0.25, 0.25), Gaussian smearing of 0.02 eV, a dipole correction, and no spin unless a note says so. A value is r²SCAN+rVV10's unless it names another method.", "vibrations": "Each method's force constants are from central differences of its forces, at ±0.03 Å, or ±0.015 Å for an H on C, N, O, F or another H. Only the atoms whose positions are listed move: the added and the reacting groups, some other groups whose bond to H the step stretches, shortens or turns, and some of the atoms that hold them. The others are held in place, and atoms that a translation of the slab relates share their constants.", "bands": "A band gathers nearby modes with one assignment, and gives their summed intensity and their mean wavenumber, weighted by the intensities of r²SCAN+rVV10's modes. Another method's modes, and those with every moving H replaced by D, are matched by overlap, and left out where that is poor. Modes under 300 cm⁻¹ aren't given, nor the slab's own, nor most that are dark because like groups move out of phase. A band's coupling is the kinetic energy that the held neighbours would have as free masses, as a share of its own. It's stated from 4%, where the band is less sure, and the band is left out from 8%, or from 30% for a ligand's own motion. Some that are given still lie among the slab's own phonons, and would mix with them.", "assignments": "Our code makes the assignments, by each bond's share of the potential energy and the bends' kinetic energies. Shares are rough for bends, and for bonds in a ring or a bridge, so a name with a share under half is unsure too. “On” lists a group's bonded neighbours, and a dash says nothing of a bond's order. A force constant is the Cartesian one between the bond's two atoms, along the bond, and not a valence one.", "intensities": "An intensity is the usual double-harmonic one, per mole of cells, for only the named directions of the field. The normal one is from the slope of the whole cell's dipole, so it includes the slab's screening, and is that for a field in the vacuum. That slope is found from the forces in fields of ±0.1 V/Å. The in-plane one sums both directions, from PBEsol's Born charges by perturbation theory, with no dipole correction. These are rough on so few k-points, and what their sum misses zero by is taken off the slab's own heavy atoms. ", "anharmonicity": "“With anharmonicity” is an estimate for stretches of H, which takes each bond as a Morse oscillator whose exponent is from DFT's forces at ±0.06 Å, with one exponent for all of a carbon's H. It's rough for hydrogen-bonded groups."}, "known_errors": ["Against 31 measured bands of groups on semiconductors, r²SCAN+rVV10's wavenumbers (with anharmonicity for stretches of H, and otherwise harmonic) are a median 0.6% off, or 12 cm⁻¹, with 12 too high. 30 are within 6%, and the worst is 7% off. Of 23 differences of 20 cm⁻¹ or more between like bands, 23 have the right sign, and their median error is 30%. That passed our marks, which were a median of 2.5%, nine in ten within 6%, four signs in five, and differences to 50%.", "Intensities weren't checked on surfaces. In 21 measured bands of 8 small gases, r²SCAN+rVV10's are a median 18% off, and lie between 0.7 and 1.6 times the measured ones, which are themselves unsure by 10 to 20%.", "On 10 structures, letting one more shell of atoms move moved the bands above 1200 cm⁻¹ by a median of under 0.1% (at most 0.9%), and moved or split the lower ones by a median 0.7% (at most 7.4%). The former's intensities of over 10 km/mol changed by a median of under 1% (at most 87%).", "On 10 structures, a cutoff of 800 eV with finer grids (or on a metal a finer k-mesh and semicore shells) moved the bands above 1200 cm⁻¹ by a median 0.4% (at most 0.9%), and moved or split the lower ones by a median 0.2% (at most 2.1%). The former's intensities of over 10 km/mol changed by a median 3% (at most 25%).", "Wavenumbers are unscaled, and are for this one structure at rest, with its periodic images moving in phase. Overtones, Fermi resonances, line widths, temperature, other conformers and sites, and coupling to groups that are held are all left out."], "before_the_step": {"moving_atoms": "Si₂H₂", "modes_given": "6 of 12", "bands": [{"assignment": "Si–H stretch of SiH on three Si", "at": "Si11 Si12", "modes": 2, "harmonic_per_cm": {"r²SCAN+rVV10": 2165, "rev-vdW-DF2": 2087, "PBEsol": 2098}, "range_per_cm": [2160, 2170], "by_field_per_cm": {"normal": 2168, "in_plane": 2163}, "with_anharmonicity_per_cm": 2085, "harmonic_with_D_per_cm": 1557, "normal_intensity_km_per_mol": {"r²SCAN+rVV10": 26, "rev-vdW-DF2": 27, "PBEsol": 21}, "in_plane_intensity_km_per_mol": {"PBEsol": 34}, "bond_Å": {"r²SCAN+rVV10": 1.491, "rev-vdW-DF2": 1.504, "PBEsol": 1.506}, "force_constant_eV_per_Å2": 16.2}, {"assignment": "bend of SiH on three Si", "at": "Si11 Si12", "modes": 4, "harmonic_per_cm": {"r²SCAN+rVV10": 624, "rev-vdW-DF2": 598, "PBEsol": 589}, "range_per_cm": [594, 627], "harmonic_with_D_per_cm": 458, "normal_intensity_km_per_mol": {"r²SCAN+rVV10": 0.3, "rev-vdW-DF2": 0.3, "PBEsol": 0.2}, "in_plane_intensity_km_per_mol": {"PBEsol": 1300}}], "agreement": "rev-vdW-DF2's wavenumbers lie a mean 3.9% below r²SCAN+rVV10's. PBEsol's wavenumbers lie a mean 4.4% below r²SCAN+rVV10's.", "positions_Å": "Si11 8.34 7.69 13.73; Si12 10.74 7.69 13.75; H145 7.84 7.69 15.13; H146 11.32 7.69 15.13"}, "difference_spectrum": {"about": "r²SCAN+rVV10's harmonic spectrum of the moving groups alone, after the step less before, for a field along the normal, with Gaussian lines 20 cm⁻¹ wide at half height. These are its largest peaks above 950 cm⁻¹ that come from the bands given, each as the km/mol of one line of the same height. A band that only shifts makes a loss beside a gain, though one of the two can be too low or too weak to be listed. Gases aren't included. Nor are any groups that were held, whose intensities can change by as much or more, as an adsorbate screens or turns them.", "peaks": [{"per_cm": 2169, "loss": 24, "mostly": "Si–H stretch of SiH on three Si"}]}, "notes": ["No bands were calculated after the step, where the reacting site has only bare atoms."], "run_times": ["r²SCAN+rVV10 relaxation in VASP, after a rough warm-up in PBEsol (146 atoms): 918 s on 32 vCPUs (AMD EPYC).", "r²SCAN+rVV10 force constants and dipole derivatives by finite differences in VASP, after a rough warm-up in PBEsol (146 atoms): 5,918 s on 32 vCPUs (AMD EPYC).", "r²SCAN+rVV10 forces in two fields along the normal in VASP, after a rough warm-up in PBEsol (146 atoms): 1,407 s on 32 vCPUs (AMD EPYC).", "rev-vdW-DF2 relaxation in VASP, after a rough warm-up in PBEsol (146 atoms): 1,466 s on 16 vCPUs (AMD EPYC).", "rev-vdW-DF2 force constants and dipole derivatives by finite differences in VASP, after a rough warm-up in PBEsol (146 atoms): 5,997 s on 16 vCPUs (AMD EPYC).", "rev-vdW-DF2 forces in two fields along the normal in VASP, after a rough warm-up in PBEsol (146 atoms): 1,299 s on 16 vCPUs (AMD EPYC).", "PBEsol relaxation in VASP, after a rough warm-up in PBEsol (146 atoms): 850 s on 16 vCPUs (AMD EPYC).", "PBEsol force constants and dipole derivatives by finite differences in VASP, after a rough warm-up in PBEsol (146 atoms): 4,151 s on 16 vCPUs (AMD EPYC).", "PBEsol Born charges by perturbation theory in VASP, after a rough warm-up in PBEsol (146 atoms): 2,316 s on 16 vCPUs (AMD EPYC).", "PBEsol forces in two fields along the normal in VASP, after a rough warm-up in PBEsol (146 atoms): 567 s on 16 vCPUs (AMD EPYC)."]}